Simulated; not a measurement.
{"formula": "La8Ge5Bi", "space_group": "I-4", "property": "relaxed structure and formation energy", "method": {"name": "r²SCAN", "program": "dft", "known_error": "On alloys and other crystals with few anions or none in our tests, it missed measured formation enthalpies by 0.05 eV per atom and volumes by 1.5% on average. Its competing phases and elements may have used any of our builds. Put on one zero, their energies agreed within 0.13 meV per atom in nine of ten, but about one magnetic run in fifty ended in another state."}, "notes": ["A learned potential took the relaxation's first steps, and DFT finished it. No distortion of lower symmetry was looked for, except any that an order of spins or orbitals brings, so the crystal may be unstable against one.", "The values with spin–orbit coupling rest on a further run, with no atom moved. All the others leave it out.", "The hull is built from a list of measured and predicted phases of these elements, in the same method. Most of those were relaxed by a learned potential and then loosely by DFT, which in a few left the potential's cell as it was.", "Without spin–orbit coupling, which lowers free atoms of Tl, Pb, Bi and Po, the cohesive energy is too high.", "The states at the Fermi level are averaged over about 0.1 eV.", "A label such as La1 counts that element's sites, in the structure's order.", "The formation energy is relative to double hcp La, diamond Ge and rhombohedral Bi.", "Our list of phases has no other structure of this formula, so none was compared."], "structure": {"cell": {"a": 9.5, "c": 9.442}, "sites": [["La", "8g", 0.0647, 0.3118, 0.9359], ["La", "8g", 0.0687, 0.1703, 0.3131], ["Ge", "2a", 0, 0, 0], ["Ge", "8g", 0.1268, 0.2497, 0.624], ["Bi", "2c", 0, 0.5, 0.25]], "relaxed_in": "r²SCAN", "before_relaxation": {"source": "a calculated one from the Alexandria database", "space_group": "I-4", "cell": {"a": 9.481, "c": 9.432}, "sites": [["La", "8g", 0.0667, 0.3129, 0.9366], ["La", "8g", 0.0698, 0.1697, 0.3115], ["Ge", "2a", 0, 0, 0], ["Ge", "8g", 0.1273, 0.2499, 0.6234], ["Bi", "2c", 0, 0.5, 0.25]]}}, "values": {"formation_energy_eV_per_atom": -0.993, "energy_above_hull_meV_per_atom": 11, "cohesive_energy_eV_per_atom": 4.79, "band_gap_eV": 0.0, "states_at_fermi_level_per_eV_per_atom": 0.62, "unenhanced_sommerfeld_coefficient_mJ_per_K2_per_mol_of_atoms": 1.46, "density_g_per_cm3": 6.56, "volume_Å3_per_atom": 30.43, "magnetic_order": "none", "formation_energy_with_spin_orbit_eV_per_atom": -0.992, "band_gap_with_spin_orbit_eV": 0.0, "states_at_fermi_level_with_spin_orbit_per_eV_per_atom": 0.62, "dimensions_of_bonding": 3, "is_polar": false, "nearest_neighbours_Å": {"La–Ge": 3.06, "La–Bi": 3.25}, "neighbours": {"La1": "5 Ge (3 at 3.06 to 3.10 and 2 at 3.48 to 3.52 Å), 1 Bi at 3.52 Å and 4 La at 3.67 to 3.98 Å", "La2": "5 Ge at 3.08 to 3.48 Å, 1 Bi at 3.25 Å and 4 La at 3.49 to 3.98 Å", "Ge1": "8 La (4 at 3.09 and 4 at 3.43 Å)", "Ge2": "8 La at 3.06 to 3.52 Å", "Bi": "8 La (4 at 3.25 and 4 at 3.52 Å)"}, "lowest_mixture_of_other_formulas": [{"formula": "La4Ge3", "space_group": "I-43d", "share_of_atoms": 0.8, "formation_energy_eV_per_atom": -0.974, "structure_is_by_analogy": true}, {"formula": "La5GeBi2", "space_group": "Pnma", "share_of_atoms": 0.114, "formation_energy_eV_per_atom": -0.986, "structure_is_by_analogy": true}, {"formula": "LaBi", "space_group": "Fm-3m", "share_of_atoms": 0.086, "formation_energy_eV_per_atom": -1.312, "structure_is_from": "the Materials Project"}], "energy_above_that_mixture_meV_per_atom": 11}, "notes_on_the_results": {"notes": ["The relaxed crystal is itself among the listed phases, one from Alexandria.", "No lower state came from starting with parallel spins."]}, "run_times": {"relaxation_and_ground_state": ["The learned potential PET-MAD, first guess at the structure, which DFT may not use (14 atoms): 14 s on 4 vCPUs (Intel Xeon).", "r²SCAN single point, 5 runs (14 atoms): from 26 s (72 k-points, spin-polarised, light settings) to 59 s (6×6×6 k-mesh) on 4 vCPUs, summing to 3.5 min.", "r²SCAN relaxation (14 atoms, 96 k-points, 5 steps): 73 s on 4 vCPUs (Intel Xeon Platinum 8375C).", "r²SCAN single point with band energies (14 atoms, 108 k-points, bands at 89 k-points): 2.1 min on 4 vCPUs (Intel Xeon 6975P-C).", "r²SCAN single point with density of states (14 atoms, 45 k-points, 360-point k-mesh for the density of states): 56 s on 4 vCPUs (Intel Xeon 6975P-C).", "r²SCAN+SOC single point with density of states (14 atoms, 45 k-points, 360-point k-mesh for the density of states): 79 s on 16 vCPUs (AMD EPYC).", "Together these used 53 vCPU-minutes."]}}